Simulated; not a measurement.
{"formula": "BaAgRu2O8", "space_group": "C2/m", "property": "phonon spectrum", "method": {"name": "harmonic phonons by finite displacements in r²SCAN", "program": "Our DFT code for the forces and phonopy 4.13 for the interpolation, with our own scripts for the force constants and sums", "known_error": "In our tests of r²SCAN, 11 of 136 crystals with a measured structure had an imaginary mode, and in 7 crystals whose lowest mode was at 20i to 73i cm⁻¹, VASP's lay within 9 cm⁻¹ of it."}, "notes": ["The force constants are from frozen waves at 6 distinct wavevectors, on a superlattice that is at least 10 Å across.", "The electrons are smeared by 0.15 eV, which weakens any anomaly that comes from the Fermi surface.", "The zone's boundary is listed only where a wave doubles the cell.", "The k-points can move a metal's low modes far: in our tests a denser mesh raised one by half in one metal, and made a large imaginary one real in another.", "The spectrum is that of this magnetic state, and weak moments that the real metal lacks could hide an instability.", "The dispersion's lines are in the reciprocal axes of the conventional cell, and run from Γ up to the wave that doubles the primitive cell. A point with * is interpolated, which is least sure for the lowest branches, and can make a real mode imaginary.", "A negative frequency is an imaginary one.", "Wavevectors q are in the reciprocal axes of the conventional cell.", "The remaining notes are on the crystal's structure and ground state.", "Without a U, r²SCAN can turn an insulating oxide or halide with moments into a metal.", "r²SCAN can give a metal moments that are too large, or that the real one lacks, and can choose the wrong order."], "caution": "Some of these results are doubtful; see the notes after them.", "values": {"has_imaginary_modes": true, "most_imaginary_frequency_cm-1": -73, "most_imaginary_at": "Γ", "highest_frequency_cm-1": 849, "optical_frequencies_at_gamma_cm-1": [-73, 31, 39, 60, 81, 83, 88, 104, 114, 132, 134, 140, 166, 211, 216, 226, 237, 240, 241, 265, 277, 290, 300, 302, 311, 737, 771, 774, 780, 784, 826, 828, 838], "frequencies_at_zone_boundary_cm-1": {"q = (0, 0, 1/2)": [-73, -43, 34, 36, 36, 44, 55, 68, 86, 89, 112, 113, 124, 131, 153, 160, 195, 229, 232, 232, 238, 248, 251, 281, 291, 300, 301, 317, 749, 767, 775, 781, 788, 811, 829, 848], "q = (1, 0, 1/2)": [-53, 42, 44, 57, 57, 64, 79, 82, 83, 98, 101, 108, 128, 130, 139, 145, 157, 202, 208, 237, 237, 252, 263, 284, 288, 303, 314, 333, 734, 744, 771, 793, 797, 798, 812, 849], "q = (1, 0, 0)": [-52, 12, 45, 46, 55, 76, 77, 79, 99, 100, 108, 111, 118, 130, 130, 155, 162, 190, 201, 243, 244, 252, 273, 274, 295, 298, 318, 326, 735, 741, 775, 790, 793, 802, 813, 848], "q = (1/2, 1/2, 0)": [-41, 27, 33, 38, 67, 72, 75, 80, 86, 94, 103, 120, 129, 145, 154, 162, 180, 207, 220, 228, 234, 242, 258, 268, 289, 301, 319, 320, 728, 750, 774, 777, 804, 813, 824, 837], "q = (1/2, 1/2, 1/2)": [-30, 14, 34, 48, 57, 68, 72, 79, 90, 97, 103, 125, 129, 149, 152, 156, 176, 206, 222, 233, 237, 242, 259, 270, 288, 302, 307, 327, 736, 738, 768, 784, 794, 820, 828, 838]}, "dispersion_cm-1": {"(ζ, 0, 0)": {"ζ = 0": [-73, 0, 0, 0, 31, 39, 60, 81, 83, 88, 104, 114, 132, 134, 140, 166, 211, 216, 226, 237, 240, 241, 265, 277, 290, 300, 302, 311, 737, 771, 774, 780, 784, 826, 828, 838], "ζ = 1/2*": [-57, -23, -12, 24, 46, 61, 80, 83, 90, 94, 107, 112, 127, 131, 132, 162, 183, 208, 213, 240, 244, 252, 256, 281, 292, 292, 311, 325, 733, 763, 773, 785, 787, 812, 825, 841], "ζ = 1": [-52, 12, 45, 46, 55, 76, 77, 79, 99, 100, 108, 111, 118, 130, 130, 155, 162, 190, 201, 243, 244, 252, 273, 274, 295, 298, 318, 326, 735, 741, 775, 790, 793, 802, 813, 848]}, "(0, ζ, 0)": {"ζ = 0": [-73, 0, 0, 0, 31, 39, 60, 81, 83, 88, 104, 114, 132, 134, 140, 166, 211, 216, 226, 237, 240, 241, 265, 277, 290, 300, 302, 311, 737, 771, 774, 780, 784, 826, 828, 838], "ζ = 1/2*": [-50, 22, 29, 54, 60, 70, 71, 82, 89, 89, 98, 125, 130, 149, 158, 160, 189, 192, 219, 226, 235, 242, 268, 269, 289, 307, 311, 320, 727, 749, 775, 776, 803, 818, 823, 837], "ζ = 1": [-52, 12, 45, 46, 55, 76, 77, 79, 99, 100, 108, 111, 118, 130, 130, 155, 162, 190, 201, 243, 244, 252, 273, 274, 295, 298, 318, 326, 735, 741, 775, 790, 793, 802, 813, 848]}, "(0, 0, ζ)": {"ζ = 0": [-73, 0, 0, 0, 31, 39, 60, 81, 83, 88, 104, 114, 132, 134, 140, 166, 211, 216, 226, 237, 240, 241, 265, 277, 290, 300, 302, 311, 737, 771, 774, 780, 784, 826, 828, 838], "ζ = 1/4*": [-73, -32, 18, 21, 32, 52, 53, 79, 82, 87, 108, 113, 128, 133, 146, 164, 201, 224, 229, 235, 240, 243, 258, 280, 290, 300, 302, 314, 743, 769, 774, 780, 786, 818, 829, 844], "ζ = 1/2": [-73, -43, 34, 36, 36, 44, 55, 68, 86, 89, 112, 113, 124, 131, 153, 160, 195, 229, 232, 232, 238, 248, 251, 281, 291, 300, 301, 317, 749, 767, 775, 781, 788, 811, 829, 848]}}, "density_of_states": {"bin_width_cm-1": 50, "percent_of_modes": [7, 17, 13, 7, 12, 10, 7, 0, 0, 0, 0, 0, 0, 0, 4, 9, 9], "percent_imaginary": 4.8}, "mean_frequency_cm-1": null, "zero_point_energy_meV_per_atom": null, "vibrational_entropy_J_per_K_mol_atoms": null, "isochoric_heat_capacity_J_per_K_mol_atoms": null}, "structure": {"cell": {"a": 8.327, "b": 6.044, "c": 8.076, "beta": 95.94}, "sites": [["Ag", "2a", 0, 0, 0], ["Ba", "2c", 0, 0, 0.5], ["Ru", "4i", 0.3987, 0, 0.2266], ["O", "4i", 0.2656, 0, 0.0459], ["O", "4i", 0.3106, 0, 0.4162], ["O", "8j", -0.0123, 0.2545, 0.7739]], "relaxed_in": "r²SCAN", "starting_structure": "a calculated one from the Alexandria database"}, "ground_state": {"method": "r²SCAN", "program": "our DFT code", "energy_above_hull_meV_per_atom": 92, "magnetic_order": "ferromagnetic", "kind_of_order_is_decided_in_this_method": false}, "notes_on_the_results": {"notes": ["The imaginary modes weren't calculated again with more k-points, although too few can make one where the bands are steep.", "There are imaginary modes at 6 of the 6 wavevectors that were calculated. The lowest calculated mode is 73i cm⁻¹ at Γ. It has 69% of its kinetic energy on O and 26% on Ba, and moves the atoms mostly along b. O moves furthest. So in r²SCAN the crystal would distort at 0 K, but that functional can invent such a mode in a magnetic metal. In our test it gave a stable ferromagnet (hcp Co) a mode of about 250i cm⁻¹ in two codes, where PBEsol has a real one at 266 cm⁻¹.", "The sums over the modes don't count as values, since they need every mode to be real. With every imaginary mode, which is 4.8% of all, taken as a real one of the same size, the sums over the zone give a mean frequency of 299 cm⁻¹, a zero-point energy of 55.7 meV per atom, and at 298 K an entropy of 30.4 and a heat capacity of 20.1 J/(K·mol of atoms). The lowest gap in the spectrum runs from 333 to 727 cm⁻¹.", "It's calculated as a metal, without LO–TO splitting, so if the real crystal has a gap, the top of each band of modes may be too low.", "The forces are those of its calculated ferromagnetic order at 0 K.", "The remaining notes are on the crystal's structure and ground state.", "The magnetic order is undecided, since the lowest states are too close to rank with confidence.", "The ground state leaves out spin–orbit coupling, which is strong on Ru, and can change or remove the moments, and with them the order and any gap."]}, "run_times": {"this_property": ["Our DFT code, r²SCAN single point, 101 runs (spin-polarised): from 28 s (12 atoms, 384 k-points) to 2.1 min (24 atoms, 192 k-points) on 16 vCPUs (AMD EPYC), summing to 2.5 h.", "phonopy, phonon spectrum and thermal properties from given force constants (12 atoms): 2 s on 4 vCPUs (AMD EPYC).", "phonopy, phonon density of states from given force constants (12 atoms): 2 s on 4 vCPUs (AMD EPYC).", "phonopy, phonon dispersion from given force constants (12 atoms): 2 s on 4 vCPUs (AMD EPYC).", "Together these used 40 vCPU-hours."]}}